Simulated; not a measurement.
{"fragment": "Ni(PF3)4", "formula": "NiP4F12", "covered_by": "H*, 4 in the cell, or 2.6 a nm²", "face": "NiSi(111)", "about": "Part of a network of reactions for the thermal atomic layer deposition of NiSi on itself. The slab was cut from the crystal at rev-vdW-DF2's lattice (a = 5.156, b = 3.364, c = 5.600 Å), and is 8.2 Å thick, with its lowest 57% of atoms held and Ni and Si outermost. In rev-vdW-DF2 it had the lowest surface energy, by only 1 to 3%, of 39 endings of 9 low-index faces that aren't polar, each in its smallest cell, at chemical potentials midway between those of the film's equilibria with its two neighbouring solids. In rev-vdW-DF2's tests of this slab with Cl, CO and an adatom, a finer k-mesh than the energies' moved an energy of adsorption by up to 0.01 eV (0.8%), a wider cell (where the site was the same) by 0.009 eV (0.7%), and more held layers by 0.03 eV (2.3%), where the percentages are of those energies' mean size.", "method": "Plane-wave PAW DFT in our DFT code. rev-vdW-DF2 made the structures and vibrations, from starts that learned potentials proposed, and r²SCAN+rVV10, optB88-vdW and RPBE are single points on those structures. optB88-vdW is close kin to rev-vdW-DF2, so their agreement shows little. RPBE has no dispersion, so it binds large fragments too weakly, to the slab and to each other. A star marks what is adsorbed. Energies are electronic, with no zero-point energy unless they say so. PET-MAD ran with D3 dispersion. The slab is Ni56Si64, with its lowest 68 atoms held, in a cell of 1.54 nm² by 30 Å, with a dipole correction. Its k-mesh is 2×2 shifted for structures and 3×3 shifted for energies, which are extrapolated from a Gaussian smearing of 0.2 eV. Each energy had a search for lower electronic states. rev-vdW-DF2's also tested for a magnet, and the other methods have spin only where it found one. In a bond or a structure the slab's atoms are marked (s) and the layer's (l), and z is from the slab's highest atom under the layer alone. Atoms count as bonded within 1.22 times the sum of their covalent radii plus 0.1 Å, and hollows of different stacking aren't told apart. Wavenumbers are with the slab held still, so by the reduced mass the stretch of a bond to one of its atoms is too low, by up to about half where that atom is much the lighter. The layer is held still too, so the stretch of a heavy atom's bond to one of its light atoms can be several times too low. The layer's copies are spectators, and whatever the equation names is added to them. Every structure has that same count, which stay whole on the slab but are arranged anew, and its energy is taken against the layer alone, as its own search arranged it, which needn't be the lowest way. What is added can squeeze the spectators into the rest of a small cell, which can cost more than on a wide face at this coverage. Only a metal atom that is added, bare or in a complex, may bond to spectators, and not if one of its ligands is their like. Any other bond to one counts as another species, and so as another step. Whether such a layer would form, or last at a process's temperature, isn't tested here.", "the_layer_alone_in_rev-vdW-DF2": {"copies_by_their_bonds": {"H to 1 Si": 4}}, "known_errors": ["Against 9 binding energies of H, O and small molecules on Ru, Rh and Ir, derived from measurements, the mean absolute error was 0.33 eV (29% of the mean size) in rev-vdW-DF2, 0.49 (43%) in r²SCAN+rVV10, 0.33 (29%) in optB88-vdW and 0.29 (25%) in RPBE. In rev-vdW-DF2, all of them were too strong. RPBE's error is mostly that of NH₃ and two alkanes, which it binds too weakly or not at all. In rev-vdW-DF2, 7 differences between them of over 0.2 eV (0.61 on average) were 25% off, and 100% had the right sign. So rev-vdW-DF2 missed our pass mark (0.2 eV and 25%, with differences under 50% off and 85% right in sign). Trends between faces are barely tested. No measured case had a halogen, a precursor or a large ligand, or was on Mo or a compound.", "In all 26 whole reactions that were checked against tabulated enthalpies (of metal halides, carbonyls and RuO₄), all four methods put the way from the gaseous precursor to the film too far uphill, by a mean 1.6 to 1.9 eV a molecule (47% to 57% of the mean size). Their spread doesn't show this error, and how it's shared among the steps is unknown.", "That check is of clean faces. Among spectators only two values were checked, water's binding among O on Ru and CO's barrier to burning among O on Rh (with 0.44 of a layer, against the measured 0.5), and the mean absolute error was 0.18 eV (20% of the mean size) in rev-vdW-DF2, 0.33 (37%) in r²SCAN+rVV10, 0.18 (21%) in optB88-vdW and 0.27 (30%) in RPBE. These are too few for a pass.", "A lower arrangement may exist. A fragment that is no step's reactant has seldom had such a start.", "Of 161 random states and tops on covered faces, a search twice as long from another seed found one lower by over 0.1 eV for 29 (18%), by 1.12 eV at most, and only a higher one for 25. It found one for 1 of the 2 that had none.", "In 14 random cases with no spin in the narrower cells, VASP's r²SCAN+rVV10 gave the saddles' heights over their two ends within 0.008 eV of this program's on average (1.0% of their mean size), and 0.04 eV at worst."], "search": "The learned potential PET-MAD relaxed 56 starts, and then 48 changes to the lowest. The starts brought the free molecule down onto the layer or into a hole in it, or took its poses from the clean face, so a lower form may lie behind a barrier. Another learned potential relaxed the lowest again. DFT relaxed 4 of the proposed structures.", "reaction": "Ni(PF3)4(g) → Ni(PF3)4*", "its_energy_eV": {"covered": {"rev-vdW-DF2": -0.52, "r²SCAN+rVV10": -0.61, "optB88-vdW": -0.73, "RPBE": 0.24, "range": "0.97 eV, 185% of their mean size (0.21 eV without RPBE)", "signs": "differ, but only by RPBE's"}, "clean": {"rev-vdW-DF2": -0.53, "r²SCAN+rVV10": -0.63, "optB88-vdW": -0.73, "RPBE": 0.25}}, "rise_from_the_clean_face_eV": {"rev-vdW-DF2": 0.01, "r²SCAN+rVV10": 0.02, "optB88-vdW": 0.0, "RPBE": -0.01, "range": "0.03 eV, of values near zero (0.02 eV without RPBE)", "signs": "too near zero to tell"}, "in_rev-vdW-DF2": {"bonded": "it lies clear of the slab", "bonded_on_the_clean_face": "no bond to the slab", "bonds_to_the_slab_Å": "none, and the nearest contact is 3.43 Å", "own_bonds_Å": {"Ni1–P3": 2.1, "F2–P3": 1.58, "P3–F4": 1.58, "P3–F5": 1.58, "Ni1–P7": 2.1, "F6–P7": 1.58, "P7–F8": 1.58, "P7–F9": 1.58, "Ni1–P11": 2.1, "F10–P11": 1.58, "P11–F12": 1.58, "P11–F13": 1.58, "Ni1–P15": 2.1, "F14–P15": 1.58, "P15–F16": 1.58, "P15–F17": 1.58}, "bader_charge_e": -0.09, "bader_charges_e": {"Ni1": -0.01, "F2": -0.79, "P3": 2.37, "F4": -0.8, "F5": -0.8, "F6": -0.8, "P7": 2.37, "F8": -0.8, "F9": -0.79, "F10": -0.79, "P11": 2.36, "F12": -0.81, "F13": -0.8, "F14": -0.79, "P15": 2.38, "F16": -0.79, "F17": -0.79}, "work_function_eV": {"the_layer_alone": 4.91, "with_it": 4.89}, "wavenumbers_cm-1": "2i 8 13 21 23 25 27 36 37 39 50 51 61 62 64 154 154 156 189 201 203 204 205 206 314 314 315 337 337 340 353 354 359 361 361 480 480 486 497 791 793 805 811 816 816 830 833 839 841 846 894", "to_the_nearest_spectators_Å": ["P3–H(l) 3.10", "F6–H(l) 3.97", "F12–H(l) 4.06"], "structure_Å": "Ni1 0.00 0.00 4.57; F2 -2.16 -2.25 5.18; P3 -1.44 -1.43 4.03; F4 -1.02 -2.66 3.12; F5 -2.73 -0.99 3.24; F6 2.83 0.42 3.17; P7 1.90 -0.61 3.93; F8 2.05 -1.83 2.94; F9 2.95 -1.08 5.01; F10 -0.57 3.12 4.74; P11 -0.49 1.87 3.77; F12 0.44 2.53 2.67; F13 -1.87 2.08 3.04; F14 0.93 1.26 7.34; P15 0.02 0.16 6.66; F16 0.48 -1.07 7.53; F17 -1.32 0.49 7.42; H(l) -0.32 -0.17 1.43; H(l) 5.46 2.85 1.45; H(l) -1.53 5.86 1.45"}, "run_times": ["a search for a fragment's layers with the learned potential PET-MAD (157 atoms): 5,716 s on 16 vCPUs (Intel Xeon).", "anneals by molecular dynamics, and relaxations with a learned potential, and not DFT (124 atoms): 100 s on one shared H100.", "relaxations with a learned potential, and not DFT, 2 runs (124 to 141 atoms): 1 to 2 s each on one shared H100.", "rev-vdW-DF2 relaxation of a slab in our DFT code, 8 runs (124 to 141 atoms): 77 to 849 s each on 16 vCPUs (AMD EPYC, Intel Xeon).", "rev-vdW-DF2 single point on a slab in our DFT code, with a search for lower electronic states, 3 runs (124 atoms): 52 to 559 s each on 16 vCPUs (AMD EPYC, Intel Xeon).", "a search for a fragment's poses with the learned potential PET-MAD (137 atoms): 1,362 s on 16 vCPUs (AMD EPYC).", "a search for a fragment's poses among spectators with the learned potential PET-MAD (141 atoms): 1,033 s on 16 vCPUs (Intel Xeon).", "r²SCAN+rVV10 single point on a slab in our DFT code, with a search for lower electronic states, 2 runs (124 to 141 atoms): 344 to 1,118 s each on 16 vCPUs (AMD EPYC, Intel Xeon).", "optB88-vdW single point on a slab in our DFT code, with a search for lower electronic states, 2 runs (124 to 141 atoms): 96 to 155 s each on 16 vCPUs (AMD EPYC, Intel Xeon).", "RPBE single point on a slab in our DFT code, with a search for lower electronic states, 2 runs (124 to 141 atoms): 99 to 111 s each on 16 vCPUs (Intel Xeon).", "a run of our DFT code that needed more memory (141 atoms): 1,613 s on 16 vCPUs (Intel Xeon).", "rev-vdW-DF2 single point on a slab in our DFT code, with a search for lower electronic states (141 atoms): 303 s on 32 vCPUs (AMD EPYC).", "rev-vdW-DF2 force constants of an adsorbate by finite differences in our DFT code, 3 runs (141 atoms): 1,007 to 1,411 s each on 16 vCPUs (AMD EPYC, Intel Xeon)."]}